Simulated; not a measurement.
{"formula": "Y4SnC2S", "space_group": "P-6m2", "property": "optical response and colour of a metal", "method": {"name": "r²SCAN", "program": "dft", "known_error": "In our tests on 21 metals, its reflectance near 633 nm missed the measured one by 4 percentage points in the median, but by 19 to 28 in copper, TiN and AuAl₂, and in an earlier test by 38 in VN."}, "notes": ["The spectrum is that of independent particles, without local fields or spin–orbit coupling. The free electrons' damping isn't calculated, but taken as 0.1 eV. The transitions between bands are smeared by 0.1 eV, and their lifetimes, which would smooth peaks and dips, are left out.", "A reflectance is a flat surface's at normal incidence, and the colour is that of its mirror reflection in daylight. They and ε are means over polarisations. The film is free-standing and has that mean ε, and the sunlight is AM1.5G. The sphere is far smaller than the wavelength, and a value for a range is a mean over photon energy.", "The lowest plasmon is taken as the first energy at which ε₁ rises through zero with an ε₂ under 2, or under 5 if that zero is sharp. The strongest peak of energy loss can lie far higher."], "structure": {"cell": {"a": 3.675, "c": 14.311}, "sites": [["Y", "2g", 0, 0, 0.3681], ["Y", "2h", "1/3", "2/3", 0.1809], ["Sn", "1a", 0, 0, 0], ["C", "2i", "2/3", "1/3", 0.2732], ["S", "1d", "1/3", "2/3", 0.5]], "relaxed_in": "r²SCAN", "starting_structure": "a calculated one from the Open Quantum Materials Database"}, "values": {"unscreened_plasma_energy_of_free_electrons_eV": 3.27, "least_unscreened_plasma_energy_over_polarisations_eV": 0.22, "polarisation_of_plasmon_and_onset": "across c", "lowest_plasmon_eV": 0.88, "interband_onset_eV": 0.87, "width_of_clear_window_above_plasmon_eV": 0.0, "reflectance_percent": {"450 nm": 32, "550 nm": 41, "633 nm": 43, "650 nm": 43}, "permittivity_at_633_nm": {"ε1": 3.1, "ε2": 9.4}, "interband_ε2": {"0.5 eV": 0.68, "0.75 eV": 0.31, "1 eV": 5.2, "1.25 eV": 11, "1.5 eV": 17, "2 eV": 9.0, "3 eV": 6.2, "5 eV": 8.2}, "colour_CIELAB": {"L*": 70, "a*": 0, "b*": 11, "C*": 11}, "sunlight_absorbed_by_an_opaque_piece_percent": 58, "daylight_through_a_10_nm_film_percent": 45, "width_of_hyperbolic_range_eV": 0.53, "absorption_of_a_small_sphere_in_water_um2_per_um3": {"400 to 700 nm": 21, "700 to 1350 nm": 5.4}, "mean_interband_ε2_from_800_to_2500_nm": 6.9}, "ground_state": {"method": "r²SCAN", "program": "dft", "energy_above_hull_meV_per_atom": 54, "magnetic_order": "none"}, "notes_on_the_results": {"notes": ["The free electrons' plasma energy is 3.27 eV (4.0 across c and 0.2 along c). The plasmon is given for light polarised across c, where the crystal conducts best. With the transitions between bands, the lowest plasmon lies at 0.88 eV, where that polarisation's ε₁ rises through zero and ε₂, with the free electrons' part, is 3.5. With such a loss a zero counts only if its width is under a fifth of its energy, and this one's width is 0.10 eV, which depends on the assumed damping. By axis, the lowest plasmons are: 0.88 eV across c and none under 8 eV (a zero at 5.43 eV is too damped) along c.", "Up to 8 eV, the mean ε₂ of the transitions between bands has local peaks of 17 at 1.5 eV and 8.3 at 4.6 eV. For light polarised across c, the ε₂ of the transitions between bands first reaches 1 at 0.87 eV. It is over 1 at the plasmon, so no clear window, in which it would stay under 1, opens there.", "At 633 nm, by axis, ε is −1.5 + 11i across c and 12 + 6.2i along c. Depending on the polarisation, it reflects 47% across c and 35% along c, a contrast of 12 points.", "Between 0.5 and 5 eV, a small sphere of it in water absorbs with its most prominent peak at 0.83 eV, where its cross-section for each volume is 18 μm² per μm³ and ε is −3.7 + 3.2i for the polarisation that absorbs most. By 5 eV that cross-section has risen further, to 44. The sphere's plasmon needs ε₁ near −3.5 and a small ε₂.", "From 0.3 eV, the lowest energy that is looked at, to 0.83 eV the crystal is hyperbolic: ε₁ is negative for one polarisation and positive for another, and in both larger in size than ε₂. The loss matters least at 0.56 eV, where ε is −34 + 8.9i across c and 12 + 0.40i along c. Its upper end is set by the negative ε₁, and just beyond it ε is −3.0 + 3.2i across c."]}, "run_times": {"this_property": ["r²SCAN single point with independent-particle optics (8 atoms, 432 k-points, 106 bands, k·p interpolation between the k-points): 96 s on 4 vCPUs (Intel Xeon)."]}}